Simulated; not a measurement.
{"formula": "C4H3BrO4", "space_group": "P-1", "property": "Bader charges", "method": {"name": "r²SCAN+rVV10, with Bader's analysis of the density", "program": "our DFT code", "known_error": "In our tests on over 100 crystals, our DFT code's and VASP's mean charges of an element differed by 0.01 e in the median, and by about 0.3 e at most, in perchlorates, where our DFT code's match a calculation with all the electrons."}, "notes": ["Sites are numbered by element in the order of the structure's list, and are given only where an element's atoms differ by 0.05 e or more.", "A Bader charge is not an oxidation state: in a salt it's usually smaller, and in an alloy it also counts how the atoms share the space.", "Our own script averages the atoms' charges, and gives any maximum of the density on a bond between two like atoms of a non-metal or metalloid to those atoms.", "The remaining notes are on the crystal's structure and ground state.", "In a crystal of molecules, the gap in r²SCAN+rVV10 was typically 35 to 45% narrower than by G₀W₀ in our tests."], "values": {"mean_charges_e": {"C": 0.85, "H": 0.49, "O": -1.23, "Br": 0.05}, "charges_of_unlike_sites_e": {"C1": -0.09, "C2": 1.74, "C3": 0.07, "C4": 1.67, "C5": 1.68, "C6": -0.1, "C7": 0.05, "C8": 1.74, "H1": 0.66, "H2": 0.15, "H3": 0.66, "H4": 0.66, "H5": 0.65, "H6": 0.15}, "mean_basin_volumes_Å3": {"C": 7.5, "H": 2.9, "O": 16.1, "Br": 33.0}}, "structure": {"cell": {"a": 7.686, "b": 8.119, "c": 10.082, "alpha": 69.68, "beta": 69.28, "gamma": 77.23}, "sites": [["C", "2i", 0.0066, 0.1631, 0.1383], ["C", "2i", 0.1154, 0.808, 0.9572], ["C", "2i", 0.1527, 0.2557, 0.0897], ["C", "2i", 0.2808, 0.2474, 0.1708], ["C", "2i", 0.3524, 0.7423, 0.2433], ["C", "2i", 0.3488, 0.675, 0.5074], ["C", "2i", 0.42, 0.7472, 0.3607], ["C", "2i", 0.4337, 0.6989, 0.6119], ["H", "2i", 0.1663, 0.654, 0.1359], ["H", "2i", 0.1776, 0.3509, 0.9802], ["H", "2i", 0.3491, 0.8777, 0.0454], ["H", "2i", 0.3776, 0.1811, 0.3856], ["H", "2i", 0.4879, 0.3592, 0.1515], ["H", "2i", 0.4644, 0.175, 0.6769], ["O", "2i", 0.0896, 0.6639, 0.0685], ["O", "2i", 0.2261, 0.9115, 0.9314], ["O", "2i", 0.2677, 0.1541, 0.2988], ["O", "2i", 0.2563, 0.6316, 0.2561], ["O", "2i", 0.41, 0.3559, 0.0912], ["O", "2i", 0.3848, 0.6249, 0.7461], ["O", "2i", 0.4086, 0.8717, 0.1213], ["O", "2i", 0.4363, 0.1953, 0.4569], ["Br", "2i", 0.0639, 0.0106, 0.6793], ["Br", "2i", 0.143, 0.5456, 0.598]], "relaxed_in": "r²SCAN+rVV10", "starting_structure": "a measured one from the Crystallography Open Database"}, "ground_state": {"method": "r²SCAN+rVV10", "program": "our DFT code", "energy_above_hull_meV_per_atom": 200, "magnetic_order": "none"}, "notes_on_the_results": {"notes": ["The remaining notes are on the crystal's structure and ground state.", "Its volume ends 7% smaller than in the measured structure from which it began. The calculation leaves out thermal and zero-point expansion."]}, "run_times": {"this_property": ["Our DFT code, r²SCAN+rVV10 single point with Bader charges (48 atoms, 96 k-points): 26 s on 16 vCPUs (AMD EPYC)."]}}